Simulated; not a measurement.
{"formula": "Na2CuZnF6", "space_group": "P2_1/c", "property": "Bader charges", "method": {"name": "r²SCAN+U (U = 3 eV on Cu), with Bader's analysis of the density", "program": "our DFT code", "known_error": "In our tests on over 100 crystals, our DFT code's and VASP's mean charges of an element differed by 0.01 e in the median, and by about 0.3 e at most, in perchlorates, where our DFT code's match a calculation with all the electrons."}, "notes": ["A Bader charge is not an oxidation state: in a salt it's usually smaller, and in an alloy it also counts how the atoms share the space.", "Our own script averages the atoms' charges, and gives any maximum of the density on a bond between two like atoms of a non-metal or metalloid to those atoms.", "The remaining notes are on the crystal's structure and ground state.", "In our tests on five chlorides and bromides, the gap in r²SCAN with a U was up to 1.5 eV too narrow. We have tested no fluoride, whose gap may be several eV too narrow.", "r²SCAN+U can choose the wrong magnetic order, or give one to a crystal that really has none."], "structure": {"cell": {"a": 5.398, "b": 5.649, "c": 9.199, "beta": 124.75}, "sites": [["Na", "4e", 0.273, 0.0643, 0.7549], ["Cu", "2a", 0, 0, 0], ["Zn", "2d", 0.5, 0, 0.5], ["F", "4e", 0.132, 0.0371, 0.2391], ["F", "4e", 0.2602, 0.6904, 0.0593], ["F", "4e", 0.3609, 0.1998, 0.0516]], "relaxed_in": "r²SCAN+U (U = 3 eV on Cu)", "starting_structure": "a calculated one from the Alexandria database"}, "values": {"mean_charges_e": {"Na": 0.91, "Cu": 1.45, "Zn": 1.51, "F": -0.8}, "mean_basin_volumes_Å3": {"Na": 8.1, "Cu": 8.7, "Zn": 8.4, "F": 13.7}}, "ground_state": {"method": "r²SCAN+U", "program": "our DFT code", "energy_above_hull_meV_per_atom": 9, "magnetic_order": "antiferromagnetic"}, "run_times": {"this_property": ["Our DFT code, r²SCAN+U single point with Bader charges (20 atoms, 168 k-points, spin-polarised): 60 s on 16 vCPUs (Intel Xeon)."]}}